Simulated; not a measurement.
{"formula": "InAl4Sb5", "space_group": "Imm2", "property": "point defect", "of": {"defect": "Si on Al's site", "site": ["Al", "4d", 0, 0.3975, 0.9989]}, "method": {"name": "r²SCAN+rVV10 supercell at one k-point, searched from several starting structures in PBEsol, corrected for its size, and set against HSE06's band edges", "program": "VASP 6.6.1, with our DFT code for the band edges and the permittivity, and pydefect 0.10.1 for the correction", "known_error": "Twenty donors' levels were 0.15 eV from measured ones on average, but the seven deeper than 0.1 eV were 0.4 off and the worst 1.4; formation energies were 0.5 eV off for Schottky and Frenkel pairs, nearly all in halides, and a like calculation of neutral oxygen vacancies was 0.8 eV off."}, "notes": ["The remaining notes are on the crystal's structure and ground state.", "The gap in r²SCAN+rVV10 is typically 20 to 30% too narrow, by our tests.", "With spin–orbit coupling a gap in r²SCAN+rVV10 is usually too narrow, so it needn't be nearer the real one than the gap without."], "caution": "Some of these results are doubtful; see the notes after them.", "values": {"host_band_gap_eV": 1.6, "stable_charges": [1, 0, -1], "transition_levels": [{"charges": "+1/0", "above_valence_band_eV": 1.29, "below_conduction_band_eV": 0.31}, {"charges": "0/-1", "above_valence_band_eV": 1.3, "below_conduction_band_eV": 0.3}], "formation_energy_with_fermi_level_at_valence_band_top_eV": {"+1": 0.18, "0": 1.47, "-1": 2.78, "-2": 4.78, "-3": 6.48}, "formation_energy_with_fermi_level_in_mid_gap_eV": 0.98, "growth_for_these_energies": {"favours_the_defect": "most", "chemical_potentials_from_elements_at_0_K_eV": {"Si": 0.0, "Al": -0.47}, "in_equilibrium_with": ["elemental Sb", "elemental Si", "solid InAlSb₂ from Alexandria"]}, "unpaired_electrons": {"+1": 0, "0": 1, "-1": 0}, "capture_of_a_carrier": {"charge_before": 0, "captures": "hole", "zero_phonon_line_eV": 1.29, "relaxation_energy_eV": 0.09, "mean_phonon_energy_meV": null, "huang_rhys_factor": null, "classical_barrier_to_nonradiative_capture_eV": null, "emission_peak_if_radiative_eV": 1.2, "emission_width_at_300_K_eV": 0.16}}, "structure": {"cell": {"a": 4.401, "b": 22.021, "c": 6.23}, "sites": [["In", "2a", 0, 0, 0], ["Al", "4d", 0, 0.2021, 0.0005], ["Al", "4d", 0, 0.3975, 0.9989], ["Sb", "2b", 0, 0.5, 0.2244], ["Sb", "4d", 0, 0.1053, 0.2564], ["Sb", "4d", 0, 0.3, 0.2548]], "relaxed_in": "r²SCAN+rVV10", "starting_structure": "a calculated one, made by putting other elements into a structure from the Materials Project or the Crystallography Open Database and relaxing it with the learned potential PET-OMat"}, "ground_state": {"method": "r²SCAN+rVV10", "program": "our DFT code", "energy_above_hull_meV_per_atom": 3, "magnetic_order": "none"}, "notes_on_the_results": {"notes": ["Charges from +1 to −3 were calculated, in a supercell of 50 atoms whose images lie 10.8 Å apart. There, at one mean-value k-point, away from Γ, VASP relaxed 20 defect structures with PBEsol, and then, with r²SCAN+rVV10, the best at each charge that the defect held. A relaxation stops, often at its first step in the second functional, once it is predicted to gain under 4 meV more in the first or 8 meV in the second, and that gain is counted. One that runs out of steps may have up to 50 meV left. The size correction (after Kumagai and Oba) uses a static permittivity of 12.3. Of two sites it is on the one that is lowest at a charge of +1, by 0.01 eV in PBEsol. Its other charges were started only there, and on another site its levels may differ.", "Aligned by the mean electrostatic potential, HSE06's valence-band top lies 0.18 eV below r²SCAN+rVV10's, and its conduction-band bottom 0.15 eV above r²SCAN+rVV10's, whose gap is 1.27 eV with the supercell's settings. These values leave out spin–orbit coupling, which narrows the ground state's gap by 0.18 eV. Unless it is said below, a deep level stays put while those edges move, so its depth changes by that edge's shift.", "At a charge of +1, it has 4 Sb at 2.62 Å, where Al had 4 Sb at 2.67 Å. At a charge of 0, with one unpaired electron and 43% of the atoms' spin on one Si and one Sb, it has 4 Sb at 2.64 to 2.68 Å, where Al had 4 Sb at 2.67 Å. At a charge of −1, it has 3 Sb at 2.65 Å and 3 Al at 3.01 to 3.20 Å, where Al had 4 Sb at 2.67 Å (of which 1 Sb is now 4.02 Å away), and lies 1.7 Å off the site.", "At a charge of −3 it or the atoms near it can rearrange, but the best such structure that was found misses being stable by 0.50 eV where it comes nearest: it has 3 Sb at 2.61 to 2.70 Å and 1 In at 2.78 Å, where Al had 4 Sb at 2.67 Å (of which 1 Sb is now 4.12 Å away), and lies 1.6 Å off the site, and one Sb atom has moved 1.2 Å off its site.", "These energies put the crystal 3 meV per atom above its competing phases of other formulas, which is within the functional's error, so it is taken as level with them, which narrows the chemical potentials' range or fixes them.", "At a charge of 0 the defect can capture a hole from the valence-band top, which frees 1.29 eV. The atoms then move, by 2.0 amu^½ Å in mass-weighted distance, and give 0.09 eV to phonons, so the emission peaks at 1.20 eV. They relax too little within the cell for the phonons' energy to be told from noise, but by a classical estimate the band is 0.16 eV wide at half its height at 300 K. As it came, that energy is 24 meV, for a Huang–Rhys factor of 3.9, which is only for information. The two states' parabolas cross 3.9 eV up, which is the classical barrier to capture without light. Any error in HSE06's gap passes into these energies. With so little relaxation the barrier can't be told from noise either. In our tests in GaN, this method's emission peaks were 0.15 to 0.9 eV too low.", "At a charge of −2, where it isn't stable, the last carriers may be the band's own, which only so small a cell holds near the defect. The charge 0 is stable by only 0.01 eV, which is within this method's error, so it may not be stable at all. Only the nearest neighbours are listed, so longer bonds may be left out."]}, "run_times": {"this_property": ["Our DFT code, r²SCAN single point, 2 runs (10 atoms): 10 s (25 k-points) and 25 s (120 k-points) on 4 vCPUs (Intel Xeon).", "Our DFT code, r²SCAN single point with band energies, 5 runs (10 atoms): from 6 s (25 k-points, bands at 7 k-points) to 62 s (25 k-points, bands at 63 k-points) on 4 vCPUs, summing to 1.8 min.", "Our DFT code, HSE06 single point with band energies (10 atoms, 64 k-points, bands at 3 k-points): 3.0 min on 16 vCPUs (AMD EPYC).", "Our DFT code, r²SCAN DFPT Γ-point phonons, permittivity and Born charges with their ground state (10 atoms, 80 k-points, 280-point k-mesh for the density and further k-points of its own for the field's response): 2.2 min on 16 vCPUs (AMD EPYC).", "pydefect, finite-size charge corrections, 23 runs: 2 to 3 s each on 4 vCPUs, summing to 60 s.", "Its runs, timed or not, include those on the perfect crystal, and any on an element, but not those behind its hull of competing phases."]}}